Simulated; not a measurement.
{"formula": "Sr3Pt4In4", "space_group": "Immm", "property": "optical response and colour of a metal", "method": {"name": "r²SCAN", "program": "dft", "known_error": "In our tests on 21 metals, its reflectance near 633 nm missed the measured one by 4 percentage points in the median, but by 19 to 28 in copper, TiN and AuAl₂, and in an earlier test by 38 in VN."}, "notes": ["The spectrum is that of independent particles, without local fields or spin–orbit coupling. The free electrons' damping isn't calculated, but taken as 0.1 eV. The transitions between bands are smeared by 0.1 eV, and their lifetimes, which would smooth peaks and dips, are left out.", "A reflectance is a flat surface's at normal incidence, and the colour is that of its mirror reflection in daylight. They and ε are means over polarisations. The film is free-standing and has that mean ε, and the sunlight is AM1.5G. The sphere is far smaller than the wavelength, and a value for a range is a mean over photon energy. The dip is the lowest clear local minimum from 390 to 750 nm, and its place is only rough.", "The lowest plasmon is taken as the first energy at which ε₁ rises through zero with an ε₂ under 2, or under 5 if that zero is sharp. The strongest peak of energy loss can lie far higher. Over 8 eV ε₁ often grazes zero, so the plasmon can be many eV wide, and another zero could have counted. Its energy hasn't been tested against measurement."], "structure": {"cell": {"a": 4.37, "b": 7.893, "c": 15.084}, "sites": [["Sr", "2a", 0, 0, 0], ["Sr", "4j", 0.5, 0, 0.3843], ["Pt", "4h", 0, 0.2018, 0.5], ["Pt", "4i", 0, 0, 0.2206], ["In", "8l", 0, 0.3021, 0.3264]], "relaxed_in": "r²SCAN", "starting_structure": "a calculated one from the Alexandria database"}, "values": {"unscreened_plasma_energy_of_free_electrons_eV": 3.85, "least_unscreened_plasma_energy_over_polarisations_eV": 3.31, "polarisation_of_plasmon_and_onset": "along a", "lowest_plasmon_eV": 11.85, "interband_onset_eV": null, "reflectance_percent": {"450 nm": 42, "550 nm": 52, "633 nm": 57, "650 nm": 58}, "permittivity_at_633_nm": {"ε1": -5.2, "ε2": 14}, "dip_in_reflectance": {"wavelength_nm": 470, "reflectance_percent": 40}, "interband_ε2": {"0.5 eV": 65, "0.75 eV": 36, "1 eV": 34, "1.25 eV": 28, "1.5 eV": 23, "2 eV": 13, "3 eV": 10, "5 eV": 4.1}, "plasmonic_quality_−ε1/ε2_at_633_nm": 0.37, "colour_CIELAB": {"L*": 77, "a*": 2, "b*": 11, "C*": 11}, "sunlight_absorbed_by_an_opaque_piece_percent": 41, "daylight_through_a_10_nm_film_percent": 36, "width_of_hyperbolic_range_eV": 0.0, "absorption_of_a_small_sphere_in_water_um2_per_um3": {"400 to 700 nm": 22, "700 to 1350 nm": 5.8}, "mean_interband_ε2_from_800_to_2500_nm": 34}, "ground_state": {"method": "r²SCAN", "program": "dft", "energy_above_hull_meV_per_atom": 0, "magnetic_order": "none"}, "notes_on_the_results": {"notes": ["The free electrons' plasma energy is 3.85 eV (4.4 along a, 3.3 along b and 3.8 along c). The plasmon is given for light polarised along a, where the crystal conducts best. That polarisation's ε₁ first rises through zero at 2.57 eV, but with an ε₂ of 7.7 that is too damped to count as a plasmon. The lowest zero that is sharp, or has little loss, is the plasmon at 11.85 eV.", "Up to 8 eV, the mean ε₂ of the transitions between bands has a local peak of 13 at 3.3 eV. For light polarised along a, the ε₂ of the transitions between bands is already over 1 at 0.3 eV, the lowest energy that is looked at, so no onset is given. A clear window, in which it stays under 1 just above the plasmon, is looked for only where the plasmon lies under 5 eV.", "At 633 nm, depending on the polarisation, it reflects 52% along a, 61% along b and 59% along c, a contrast of 8 points by the unrounded values.", "Between 0.5 and 5 eV, a small sphere of it in water absorbs with its most prominent peak at 2.51 eV, where its cross-section for each volume is 28 μm² per μm³ and ε is −1.3 + 8.1i for the polarisation that absorbs most. By 5 eV that cross-section has risen further, to 108. The sphere's plasmon needs ε₁ near −3.5 and a small ε₂.", "From 7.22 eV to 8 eV, the highest that is looked at, ε₁ is negative for one polarisation and positive for another, and that is the widest of several such stretches. But to count as hyperbolic it has to be larger in size than ε₂ in both, and no such range is 0.05 eV wide. Within that stretch it comes nearest at 7.76 eV, where ε is −0.21 + 3.4i along a, −0.24 + 3.0i along b and 0.25 + 3.1i along c."]}, "run_times": {"this_property": ["r²SCAN single point with independent-particle optics (11 atoms, 240 k-points, 60-point k-mesh for the optics, 187 bands, k·p interpolation between the k-points): 1.9 min on 4 vCPUs (AMD EPYC)."]}}